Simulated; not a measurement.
{"formula": "Fe3Ni2Ir", "space_group": "Cmmm", "property": "relaxed structure and formation energy", "method": {"name": "r²SCAN", "program": "dft", "known_error": "On magnetic metals in our tests, it missed measured formation enthalpies by 0.08 eV per atom and volumes by 2% on average. Its competing phases and elements may have used any of our builds. Put on one zero, their energies agreed within 0.13 meV per atom in nine of ten, but about one magnetic run in fifty ended in another state."}, "notes": ["A learned potential took the relaxation's first steps, and DFT finished it. No distortion of lower symmetry was looked for, except any that an order of spins or orbitals brings, so the crystal may be unstable against one.", "The values with spin–orbit coupling rest on a further run, with no atom moved and the spins started along c. All the others leave it out.", "The hull is built from a list of measured and predicted phases of these elements, in the same method. Most of those were relaxed by a learned potential and then loosely by DFT, which in a few left the potential's cell as it was.", "In our tests the cohesive energies of 22 transition metals missed by 0.4 eV per atom on average, and a compound carries its elements' errors in proportion.", "The states at the Fermi level are averaged over about 0.1 eV.", "A label such as Fe1 counts that element's sites, in the structure's order.", "The formation energy is relative to ferromagnetic bcc Fe, ferromagnetic fcc Ni and fcc Ir.", "Our list of phases has no other structure of this formula, so none was compared.", "r²SCAN puts the magnetic metals Cr, Fe and Co too low in energy beside many of their compounds, so one that has been made can seem unstable, most of all where that element is among its competing phases. In our tests, the formation energies of CoSb, Co₂P, Zr₂Co, HfCo₂, FeGe, FeSi and Cr₃Si lay about 0.1 to 0.2 eV per atom above measured ones, but those of Pt's alloys with Cr or Fe (CrPt₃, FePt, FePt₃ and Fe₃Pt) lay about as far below.", "r²SCAN can give a metal moments that are too large, or that the real one lacks, and can choose the wrong order."], "structure": {"cell": {"a": 3.651, "b": 10.927, "c": 7.156}, "sites": [["Fe", "4k", 0, 0, 0.2397], ["Fe", "8n", 0, 0.335, 0.2396], ["Ni", "2b", 0.5, 0, 0], ["Ni", "2c", 0.5, 0, 0.5], ["Ni", "4i", 0, 0.167, 0], ["Ir", "4j", 0, 0.1601, 0.5]], "relaxed_in": "r²SCAN", "before_relaxation": {"source": "a calculated one from the Alexandria database", "space_group": "Cmmm", "cell": {"a": 3.654, "b": 10.942, "c": 7.204}, "sites": [["Fe", "4k", 0, 0, 0.2425], ["Fe", "8n", 0, 0.3351, 0.2411], ["Ni", "2b", 0.5, 0, 0], ["Ni", "2c", 0.5, 0, 0.5], ["Ni", "4i", 0, 0.1665, 0], ["Ir", "4j", 0, 0.1627, 0.5]]}}, "values": {"formation_energy_eV_per_atom": -0.08, "energy_above_hull_meV_per_atom": 73, "cohesive_energy_eV_per_atom": 5.15, "band_gap_eV": 0.0, "states_at_fermi_level_per_eV_per_atom": 0.75, "unenhanced_sommerfeld_coefficient_mJ_per_K2_per_mol_of_atoms": 1.77, "density_g_per_cm3": 11.1, "volume_Å3_per_atom": 11.9, "magnetic_order": "antiferromagnetic", "kind_of_order_is_decided_in_this_method": true, "net_moment_μB_per_formula_unit": 0.0, "formation_energy_with_spin_orbit_eV_per_atom": -0.081, "band_gap_with_spin_orbit_eV": 0.0, "states_at_fermi_level_with_spin_orbit_per_eV_per_atom": 0.76, "dimensions_of_bonding": 3, "is_polar": false, "nearest_neighbours_Å": {"Fe–Ni": 2.49, "Ni–Ir": 2.53}, "neighbours": {"Fe1": "6 Ni (2 at 2.50, 2 at 2.51 and 2 at 2.61 Å), 2 Ir at 2.56 Å and 4 Fe at 2.57 Å [cuboctahedron]", "Fe2": "5 Ni at 2.49 to 2.59 Å, 4 Fe (2 at 2.57 and 2 at 2.60 Å) and 3 Ir (2 at 2.61 and 1 at 2.67 Å) [cuboctahedron]", "Ni1": "8 Fe (4 at 2.49 and 4 at 2.51 Å) and 4 Ni at 2.58 Å [cuboctahedron]", "Ni2": "4 Ir at 2.53 Å and 8 Fe (4 at 2.59 and 4 at 2.61 Å) [cuboctahedron]", "Ni3": "8 Fe (6 at 2.50 and 2 at 2.51 Å) and 4 Ni (2 at 2.57 and 2 at 2.58 Å) [cuboctahedron]", "Ir": "2 Ni at 2.53 Å, 8 Fe (2 at 2.56, 4 at 2.61 and 2 at 2.67 Å) and 2 Ir at 2.68 Å [cuboctahedron]"}, "lowest_mixture_of_other_formulas": [{"formula": "Fe3Ir", "space_group": "P4/mmm", "share_of_atoms": 0.444, "formation_energy_eV_per_atom": -0.164, "structure_is_by_analogy": true}, {"formula": "FeNi3", "space_group": "Pm-3m", "share_of_atoms": 0.444, "formation_energy_eV_per_atom": -0.13, "structure_is_from": "the Materials Project"}, {"formula": "FeIr", "space_group": "Pm-3m", "share_of_atoms": 0.111, "formation_energy_eV_per_atom": -0.2, "structure_is_by_analogy": true}], "energy_above_that_mixture_meV_per_atom": 73}, "run_times": {"relaxation_and_ground_state": ["The learned potential PET-OMat, first guess at the structure, which DFT may not use (12 atoms): 12 s on 4 vCPUs (AMD EPYC).", "r²SCAN single point, 2 runs (12 atoms): 19 s (324 k-points, light settings) and 22 s (80 k-points, spin-polarised) on 4 vCPUs (Intel Xeon).", "r²SCAN single point, 32 runs (spin-polarised): from 13 s (12 atoms, 324 k-points, light settings) to 1.7 min (24 atoms, 324 k-points) on 16 vCPUs, summing to 16 min.", "r²SCAN relaxation, 6 runs (spin-polarised): from 24 s (12 atoms, 300 k-points, 6 steps) to 95 s (24 atoms, 144 k-points, 7 steps) on 16 vCPUs, summing to 5.4 min.", "r²SCAN single point with band energies (24 atoms, 300 k-points, bands at 169 k-points, spin-polarised): 91 s on 16 vCPUs (AMD EPYC).", "r²SCAN single point with density of states (24 atoms, 96 k-points, 768-point k-mesh for the density of states, spin-polarised): 37 s on 16 vCPUs (AMD EPYC).", "r²SCAN+SOC single point with density of states (24 atoms, 96 k-points, 768-point k-mesh for the density of states): 2.7 min on 16 vCPUs (AMD EPYC).", "Together these used 7.0 vCPU-hours."]}}